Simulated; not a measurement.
{"formula": "Bi7O5F11", "space_group": "C2", "property": "relaxed structure and ground state", "method": {"name": "RPBE", "program": "dft", "in_general": "The crystal is relaxed with density functional theory in a plane-wave PAW code, using RPBE, a GGA functional, with spin. DFT starts from a learned potential's guess (PET-MAD or PET-OMat) where that lies near the starting structure, and from the starting structure too where the guess goes far. A few collinear magnetic orders are tried wherever a moment survives, and the relaxation keeps the starting symmetry unless such an order lowers it. All this is at 0 K, for perfectly ordered crystals, without zero-point energy, spin–orbit coupling, a Hubbard U or long-range dispersion forces.", "caveats": ["Spin–orbit coupling, which is left out, may narrow this gap. In our tests on 266 insulators with bismuth, pooled over methods from PBE and r²SCAN to hybrids and G₀W₀, it took 0.45 eV off the gap in the median, and up to 1.7."]}, "structure": {"cell": {"a": 13.901, "b": 5.889, "c": 9.489, "beta": 96.33}, "sites": [["Bi", "2a", 0, 0, 0], ["Bi", "4c", 0.0646, 0.6169, 0.7219], ["Bi", "4c", 0.1243, 0.0051, 0.4296], ["Bi", "4c", 0.1944, 0.6178, 0.1377], ["O", "2b", 0, 0.7987, 0.5], ["O", "4c", 0.0561, 0.8386, 0.2259], ["O", "4c", 0.1051, 0.7429, 0.9518], ["F", "2b", 0, 0.2763, 0.5], ["F", "4c", 0.0534, 0.3627, 0.2068], ["F", "4c", 0.1485, 0.9538, 0.6905], ["F", "4c", 0.1838, 0.2526, 0.9837], ["F", "4c", 0.1913, 0.6664, 0.4617], ["F", "4c", 0.2467, 0.9509, 0.2467]], "relaxed_in": "RPBE", "starting_structure": "a measured one from the Crystallography Open Database", "before_relaxation": {"space_group": "C2", "cell": {"a": 13.524, "b": 5.529, "c": 9.189, "beta": 96.17}, "sites": [["Bi", "2a", 0, 0, 0], ["Bi", "4c", 0.0689, 0.6034, 0.7129], ["Bi", "4c", 0.1258, 0.0182, 0.4208], ["Bi", "4c", 0.1939, 0.5904, 0.1396], ["O", "2b", 0, 0.7394, 0.5], ["O", "4c", 0.076, 0.8084, 0.23], ["O", "4c", 0.101, 0.7234, 0.958], ["F", "2b", 0, 0.3204, 0.5], ["F", "4c", 0.053, 0.3134, 0.215], ["F", "4c", 0.141, 0.9934, 0.703], ["F", "4c", 0.181, 0.2354, 0.983], ["F", "4c", 0.195, 0.6744, 0.446], ["F", "4c", 0.245, 0.9864, 0.233]]}}, "values": {"volume_Å3_per_atom": 16.79, "density_g_per_cm3": 7.54, "formation_energy_eV_per_atom": -1.917, "band_gap_eV": 3.97, "least_direct_gap_eV": 3.97, "magnetic_order": "none"}, "measured": ["Measured at 293 K: a = 13.524 Å, b = 5.529 Å, c = 9.189 Å and β = 96.17° (European Journal of Solid State and Inorganic Chemistry 31, 943, 1994; COD 6000685). The relaxed volume is 13.0% larger. In the measured cell, the relaxed fractional coordinates put every atom within 0.30 Å of its measured place. One F atom's nearest neighbours in the measured crystal include O at 2.32 Å, and in the relaxed one those two lie 3.08 Å apart."], "notes_on_the_results": {"notes": ["Relaxed Bi₇O₅F₁₁: space group C2, 23 atoms in the primitive cell, 16.79 Å³ per atom, 7.54 g/cm³", "Neighbours: Bi1 has 4 O (2 at 2.19 and 2 at 2.40 Å) and 4 F (2 at 2.94 and 2 at 2.98 Å). Bi2 has 3 O (1 at 2.23, 1 at 2.31 and 1 at 2.44 Å) and 4 F (2 at 2.34 to 2.37 and 2 at 2.78 to 2.97 Å) [1 more F at 3.20 Å]. Bi3 has 5 F (1 at 2.21 and 4 at 2.48 to 2.82 Å) and 2 O at 2.27 and 2.28 Å [1 more F at 3.07 Å]. Bi4 has 2 O at 2.17 and 2.54 Å and 5 F (2 at 2.29 to 2.30 and 3 at 2.60 to 2.75 Å) [1 more F at 3.09 Å]. O1 and O2 have 4 Bi at 2.23 to 2.54 Å. O3 has 3 Bi (1 at 2.17, 1 at 2.19 and 1 at 2.31 Å). F1 has 4 Bi (2 at 2.50 and 2 at 2.97 Å, the nearest two 100° apart). F2 has 3 Bi (1 at 2.37, 1 at 2.61 and 1 at 2.94 Å, the nearest two 106° apart). F3 has 3 Bi (1 at 2.34, 1 at 2.48 and 1 at 2.75 Å). F4 and F5 have 2 Bi (1 at 2.21 to 2.29 and 1 at 2.60 to 2.82 Å) (125 to 135° apart). F6 has 3 Bi (1 at 2.30, 1 at 2.58 and 1 at 2.78 Å). The shortest Bi–Bi distance is 3.65 Å.", "DFT ends in this structure both from the starting structure and from a learned potential's guess.", "Formation energy: −1.917 eV per atom, from rhombohedral Bi (space group R-3m), O₂ molecules and F₂ molecules.", "Magnetism: no moments survive from a start with parallel spins.", "Band gap (RPBE): 3.97 eV, direct, at the zone-boundary point k = (0, 0, 0.5). The valence bands are as high at the zone-boundary point k = (1, 0, 0), to within 0.01 eV. Spin–orbit coupling, which is left out, may narrow this gap. In our tests on 266 insulators with bismuth, pooled over methods from PBE and r²SCAN to hybrids and G₀W₀, it took 0.45 eV off the gap in the median, and up to 1.7. Here k is in the reciprocal axes of the conventional cell."]}, "run_times": {"this_calculation": ["The learned potential PET-MAD, first guess at the structure, which DFT may not use (23 atoms): 12 s on 4 vCPUs (AMD EPYC).", "RPBE single point, 2 runs (23 atoms, 30 k-points, spin-polarised): 17 to 18 s each on 4 vCPUs (AMD EPYC).", "RPBE relaxation, 4 runs (23 atoms): from 9 s (108 k-points, 2 steps) to 24 s (24 k-points, 6 steps) on 16 vCPUs, summing to 55 s.", "RPBE relaxation (23 atoms, 24 k-points, 10 steps): 38 s on 4 vCPUs (AMD EPYC).", "RPBE single point with band energies, 2 runs (23 atoms, 24 k-points): 10 s (bands at 47 k-points) and 14 s (bands at 78 k-points) on 16 vCPUs (AMD EPYC).", "Together these used 27 vCPU-minutes."]}}